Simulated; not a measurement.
{"formula": "La3CS2", "space_group": "C2/c", "property": "plasma frequency and Fermi velocity", "method": {"name": "r²SCAN", "program": "The DFT code and BoltzTraP2 26.3.1", "known_error": "In our tests on 28 metals, its plasma frequencies missed the measured ones by 13% in the median and were mostly too high, most of all in the magnets Fe and FeSn, at 1.7 and 2.6 times the measured."}, "notes": ["BoltzTraP2 interpolated the bands from 516 irreducible k-points. The sums over the Fermi surface are at 300 K, without spin–orbit coupling. The plasma frequency is Drude's, unscreened. All electrons are taken to have one mean free path λ, which isn't calculated. Correlations that make electrons heavier are left out."], "caution": "The crystal's structure or ground state is in some doubt; see the notes after the results.", "values": {"plasma_frequency_eV": 3.25, "rms_fermi_velocity_1e5_m_per_s": 5.68, "resistivity_times_mean_free_path_1e-16_ohm_m2": 27.1, "lowest_plasma_frequency_eV": 2.95, "highest_plasma_frequency_eV": 3.48, "resistivity_times_mean_free_path_along_best_axis_1e-16_ohm_m2": 23.1, "resistivity_times_mean_free_path_along_worst_axis_1e-16_ohm_m2": 33.3}, "structure": {"cell": {"a": 13.085, "b": 5.862, "c": 8.012, "beta": 107.78}, "sites": [["La", "4e", 0, 0.0225, 0.25], ["La", "8f", 0.1456, 0.4995, 0.5729], ["C", "4e", 0, 0.4627, 0.25], ["S", "8f", 0.1716, 0.0005, 0.0858]], "relaxed_in": "r²SCAN", "starting_structure": "a calculated one from the Alexandria database"}, "ground_state": {"method": "r²SCAN", "program": "dft", "energy_above_hull_meV_per_atom": 31, "magnetic_order": "none"}, "notes_on_the_results": {"notes": ["The plasma frequency is 3.48 eV along b, 3.29 at 2° from the normal to the bc plane and 2.95 at 2° from c, with a root mean square of 3.25. On their own k-mesh, these sums have 0.31 states per eV and atom at the Fermi level.", "The resistivity times λ is 23.1 × 10⁻¹⁶ Ω m² along b, 26.7 normal to the bc plane and 33.3 along c, with a harmonic mean of 27.1.", "The remaining notes are on the crystal's structure and ground state.", "Another structure of this formula, one from Alexandria in space group Fddd, lies 23 meV per atom below the crystal."]}, "run_times": {"this_property": ["r²SCAN single point with band energies, 5 runs (12 atoms, 192 k-points): from 8 s (bands at 72 k-points) to 31 s (bands at 516 k-points) on 16 vCPUs, summing to 1.9 min.", "BoltzTraP2, band interpolation and Boltzmann transport, 3 runs (12 atoms): from 3 s (6 bands, 72 irreducible k-points) to 5 s (6 bands, 516 irreducible k-points) on 4 vCPUs, summing to 11 s.", "Together these used 31 vCPU-minutes."]}}